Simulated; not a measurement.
{"formula": "CaBi2HfO6", "space_group": "R3", "property": "point defect", "of": {"defect": "Bi on Ca's site"}, "method": {"name": "HSE06 supercell at one k-point, with the atoms held where r²SCAN left them after a search in PBEsol, and corrected for its size", "program": "VASP 6.6.1, with our DFT code for the band gap and the permittivities, and pydefect 0.10.1 for the correction"}, "notes": ["Charges from +3 to −3 were calculated, in a supercell of 60 atoms whose images lie 10.3 Å apart. There, at one mean-value k-point, away from Γ, VASP relaxed 27 defect structures with PBEsol, and then, with r²SCAN, the best at each charge that the defect held. A relaxation stops, often at its first step in the second functional, once it is predicted to gain under 4 meV more in the first or 8 meV in the second, and that gain is counted. One that runs out of steps may have up to 50 meV left. The size correction (after Kumagai and Oba) uses a static permittivity of 24 to 36 by axis.", "Only the nearest neighbours are listed, so longer bonds may be left out.", "In such a compound of Bi, HSE06's gap may be too wide as well as too narrow, and the levels' depths err with it.", "The remaining notes are on the crystal's structure and ground state.", "With spin–orbit coupling a gap in r²SCAN is usually too narrow, so it needn't be nearer the real one than the gap without."], "caution": "Some of these results are doubtful; see the notes after them.", "structure": {"cell": {"a": 5.913, "c": 14.847}, "sites": [["Ca", "3a", 0, 0, 0], ["Bi", "3a", 0, 0, 0.2172], ["Bi", "3a", 0, 0, 0.7148], ["Hf", "3a", 0, 0, 0.5053], ["O", "9b", 0.0123, 0.4195, 0.78], ["O", "9b", 0.0284, 0.7519, 0.6079]], "relaxed_in": "r²SCAN", "starting_structure": "a calculated one from the Alexandria database"}, "values": {"host_band_gap_eV": 4.29, "stable_charges": null, "transition_levels": [{"charges": "+3/+1", "above_valence_band_eV": null, "below_conduction_band_eV": null}, {"charges": "+1/-1", "above_valence_band_eV": null, "below_conduction_band_eV": null}, {"charges": "-1/-3", "above_valence_band_eV": null, "below_conduction_band_eV": null}]}, "ground_state": {"method": "r²SCAN", "program": "our DFT code", "energy_above_hull_meV_per_atom": 54, "magnetic_order": "none"}, "notes_on_the_results": {"notes": ["VASP then ran HSE06 on seven of the defect's structures and on the perfect cell, with the atoms held. Those are the states that were stable in r²SCAN or might become so, and the hybrid hasn't tested any other charge. The valence-band top is the perfect cell's highest level, moved by r²SCAN's step from its k-point to the true top, and the gap of 4.3 eV is HSE06's by our DFT code. These values leave out spin–orbit coupling, which narrows the ground state's gap by 0.59 eV.", "The study in r²SCAN has these doubts. At a charge of +3, but for the move of the valence-band top to HSE06's, holes are bound hardly more deeply than in the perfect crystal, if at all, and may lie on the host. So that charge isn't counted. At a charge of −1, but for the move of the conduction-band bottom to HSE06's, electrons are bound hardly more deeply than in the perfect crystal, if at all, and may lie on the host. So that charge isn't counted. At a charge of −3, but for the move of the conduction-band bottom to HSE06's, electrons are bound hardly more deeply than in the perfect crystal, if at all, and may lie on the host. So that charge isn't counted. Whether a charge more positive than +1 is stable isn't known, since that turns on an energy that this method can't give. Whether a charge more negative than +1 is stable isn't known, since that turns on an energy that this method can't give. The hybrid ran only on its structures, so a level beside a charge of +3, −1 and −3 isn't settled here either.", "As the Fermi level rises through the gap, the defect's charge seems to go from +3 to +1, then −1, then −3. (+3/+1) isn't settled, and came out 1.00 eV above the valence-band top and 3.28 eV below the conduction-band bottom. It takes more than one electron at once (negative U), and there the charge +2 lies 0.22 eV higher. (+1/−1) isn't settled, and came out 3.13 eV above the valence-band top and 1.15 eV below the conduction-band bottom. It takes more than one electron at once (negative U), and there the charge 0 lies 0.49 eV higher. (−1/−3) isn't settled, and came out 3.40 eV above the valence-band top and 0.88 eV below the conduction-band bottom. It takes more than one electron at once (negative U), and there the charge −2 lies 0.22 eV higher.", "Counting from the valence-band top, the study from r²SCAN's energies, in the same gap, has (+3/+1) at 1.05 eV; (+1/−1) at 3.12 eV; (−1/−3) at 3.44 eV. Not all of that study's levels are settled.", "At a charge of +3, it has 6 O at 2.11 to 2.20 Å, where Ca had 6 O at 2.27 to 2.41 Å. At a charge of +1, it has 6 O at 2.34 to 2.40 Å, where Ca had 6 O at 2.27 to 2.41 Å. At a charge of −1, it has 5 O at 2.28 to 2.78 Å, where Ca had 6 O at 2.27 to 2.41 Å (of which 1 O is now 2.80 Å away), and lies 0.4 Å off the site, and one Bi atom has moved 0.7 Å towards the defect's site. At a charge of −3, it has 4 O at 2.31 to 2.77 Å, where Ca had 6 O at 2.27 to 2.41 Å (of which 2 O are now 2.84 to 3.00 Å away), and lies 0.6 Å off the site, and one Bi atom has moved 0.7 Å towards the defect's site.", "The remaining notes are on the crystal's structure and ground state.", "Without spin–orbit coupling, a wide gap in r²SCAN of an oxide of Bi is typically within about 10% of the measured edge of absorption."], "on_the_method": {"known_error": "This sort of defect wasn't checked systematically, but donors' levels deeper than 0.1 eV were 0.3 eV from measured ones on average, and anion vacancies' 0.5 eV."}}, "run_times": {"this_property": ["Our DFT code, r²SCAN single point (10 atoms, 4×4×4 k-mesh): 7 s on 4 vCPUs (AMD EPYC).", "Our DFT code, HSE06 single point with band energies (10 atoms, 50 k-points, bands at 2 k-points): 36 s on 16 vCPUs (AMD EPYC).", "Our DFT code, r²SCAN single point with band energies (10 atoms, 5×5×5 k-mesh, bands at 4 k-points): 10 s on 4 vCPUs (AMD EPYC).", "Our DFT code, r²SCAN DFPT Γ-point phonons, permittivity and Born charges with their ground state (10 atoms, 4×4×4 k-mesh, further k-points of its own for the field's response): 26 s on 16 vCPUs (AMD EPYC).", "pydefect, finite-size charge corrections, 36 runs: 2 to 3 s each on 4 vCPUs (AMD EPYC), summing to 90 s.", "Its runs, timed or not, include those on the perfect crystal, and the semilocal search for the defect's structures."]}}